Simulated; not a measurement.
{"formula": "Fr2Al2Sb3", "space_group": "C2/m", "property": "Mössbauer parameters", "of": {"nucleus": "121Sb"}, "method": {"name": "r²SCAN+rVV10", "program": "dft", "known_error": "In our tests its isomer shifts missed 16 measured ones by 0.5 mm/s on average, and its quadrupole couplings missed 83 measured ones of various elements, three of them Sb's, by 10% in the median."}, "notes": ["The parameters are for atoms at rest. Velocities are for the γ ray of 37.13 keV. The coupling is eQVzz, for the ground level's tabulated quadrupole moment Q of −543 mb (Stone, IAEA, INDC(NDS)-0833, 2021). A site's number counts its element's sites in the structure's order.", "The isomer shift is against InSb, from the density at the nucleus by a straight line that is fitted to the measured shifts of 16 sites. In our tests that line put InSb itself at +0.47 mm/s, and not at zero. How well it ranks similar crystals hasn't been tested.", "Spin–orbit coupling is left out, which can move the gradients at and beside Sb. In our tests it moved some heavy elements' by next to nothing, and Bi's in Bi₂Se₃ by over half.", "Where the asymmetry is near 1, the signs and Vzz's axis say little.", "The remaining notes are on the crystal's structure and ground state.", "Nearly all the compounds of Fr from which the hull is built are copies of like elements' compounds, so a missing competing phase is likelier than usual."], "caution": "Some of these results are doubtful; see the notes after them.", "values": {"sites": {"Sb1": {"isomer_shift_mm_per_s": 0.37, "quadrupole_coupling_mm_per_s": 5.02, "Vzz_1e21_V_per_m2": -11.5, "asymmetry": 0.63, "Vzz_axis": "at 78° to its shortest bond (to Al)"}, "Sb2": {"isomer_shift_mm_per_s": 0.38, "quadrupole_coupling_mm_per_s": 5.0, "Vzz_1e21_V_per_m2": 11.4, "asymmetry": 0.97}, "Sb3": {"isomer_shift_mm_per_s": -0.2, "quadrupole_coupling_mm_per_s": -14.74, "Vzz_1e21_V_per_m2": 33.6, "asymmetry": 0.46, "Vzz_axis": "towards a neighbouring Sb"}}, "mean_isomer_shift_mm_per_s": 0.19}, "structure": {"cell": {"a": 20.466, "b": 4.585, "c": 13.401, "beta": 123.76}, "sites": [["Fr", "4i", 0.1343, 0, 0.4867], ["Fr", "4i", 0.2347, 0, 0.8502], ["Al", "4i", 0.0718, 0, 0.1253], ["Al", "4i", 0.4834, 0, 0.2116], ["Sb", "4i", 0.0808, 0, 0.9287], ["Sb", "4i", 0.3698, 0, 0.7448], ["Sb", "4i", 0.4432, 0, 0.3729]], "relaxed_in": "r²SCAN+rVV10", "starting_structure": "a guess, made by putting other elements into another crystal's structure, with its cell estimated from like compounds, by learned potentials and a fit to DFT's volumes"}, "ground_state": {"method": "r²SCAN+rVV10", "program": "dft", "energy_above_hull_meV_per_atom": 31, "magnetic_order": "none"}, "notes_on_the_results": {"notes": ["At Sb2 the asymmetry is so near 1 that the quadrupole coupling and Vzz have no sign.", "By Löwdin's projections, Sb1's valence shell holds 1.55 s and 3.76 p electrons, of which the p orbital along the axis of Vzz holds 1.38 electrons, and the two across it 1.19 each on average; Sb2's valence shell holds 1.58 s and 3.92 p electrons, of which the p orbital along the axis of Vzz holds 1.17 electrons, and the two across it 1.37 each on average; Sb3's valence shell holds 1.67 s and 3.89 p electrons, of which the p orbital along the axis of Vzz holds 0.98 electrons, and the two across it 1.45 each on average. These counts move charge from anions to cations, so they compare only between sites with like neighbours, and to about 0.03 electron. In our tests such counts followed large changes of a gradient, but not always those of about 10%. In a few test crystals an s electron was worth about −19 mm/s of shift, and a p electron +1."]}, "run_times": {"this_property": ["r²SCAN+rVV10 single point with electric field gradients, 2 runs (14 atoms): 50 s (192 k-points) and 79 s (400 k-points) on 16 vCPUs (Intel Xeon).", "r²SCAN+rVV10 single point (14 atoms, 192 k-points): 58 s on 16 vCPUs (Intel Xeon).", "Together these used 50 vCPU-minutes."]}}